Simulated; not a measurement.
{"formula": "KAgBr6", "space_group": "P-1", "property": "refractive index and optical absorption", "method": {"name": "r²SCAN+rVV10 by independent particles, moved to HSE06's gap, without excitons, local fields, phonons or spin–orbit coupling", "program": "dft", "known_error": "In our tests on 54 crystals with direct gaps over 1.2 eV, it missed the refractive index measured below the gap by 3% on average, while Abbe numbers were about a quarter too high, and absorption near the edge was often only half the measured."}, "notes": ["Local fields, which are strong in a molecule or a molecular ion, would lower the index most along its bonds, and can halve the birefringence.", "The onsets share the error of HSE06's gap. In our tests on 80 compounds of Cu or Ag, HSE06 missed the measured gap by 0.35 eV on average, and was usually too narrow.", "Coordinates of k are in the reciprocal axes of the conventional cell.", "The remaining notes are on the crystal's structure and ground state.", "r²SCAN+rVV10 puts Cu's and Ag's filled d levels too high, so such a compound's gap is typically 1 to 2 eV too narrow, and can close."], "caution": "Some of these results are doubtful; see the notes after them.", "structure": {"cell": {"a": 5.227, "b": 7.898, "c": 8.189, "alpha": 117.15, "beta": 99.54, "gamma": 108.15}, "sites": [["K", "1a", 0, 0, 0], ["Ag", "1h", 0.5, 0.5, 0.5], ["Br", "2i", 0.1007, 0.5685, 0.9091], ["Br", "2i", 0.1982, 0.0747, 0.4612], ["Br", "2i", 0.3428, 0.7698, 0.7025]], "relaxed_in": "r²SCAN+rVV10", "starting_structure": "a calculated one from the Alexandria database"}, "values": {"refractive_index_at_long_wavelengths": 2.27, "electronic_permittivity": 5.15, "refractive_index_at_589_nm": 2.75, "refractive_index_at_589_nm_by_polarisation": {"at 54° from c": 1.77, "at 35° from b": 1.89, "at 37° from c": 4.0}, "birefringence_at_long_wavelengths": 1.355, "birefringence_at_589_nm": 2.234, "abbe_number": null, "onset_of_direct_absorption_at_1_per_μm_eV": 2.1, "onset_above_band_gap_eV": 0.08, "onset_of_direct_absorption_at_10_per_μm_eV": 2.59, "direct_absorption_at_589_nm_per_μm": 1.0, "efficiency_of_an_ideal_solar_cell_0.5_μm_thick_by_direct_absorption_percent": 19.2}, "ground_state": {"method": "r²SCAN+rVV10", "program": "dft", "energy_above_hull_meV_per_atom": 82, "magnetic_order": "none"}, "notes_on_the_results": {"notes": ["Every transition is moved up by 0.86 eV, which makes the least direct gap 2.05 eV, as in HSE06. The band gap in HSE06 is 2.03 eV, and without phonons nothing is absorbed between the two.", "The transition across r²SCAN+rVV10's least direct gap, at the zone-boundary point k = (0.5, −0.5, 0.5), is weak: its Kane energy 2|p|²/m is 0.28 eV, as a mean over polarisations. The first transition at that point whose mean Kane energy is 1 eV or more lies 0.50 eV higher.", "Some polarisation reaches 1 per μm at 2.06 eV, and at 3.09 eV all of them do, a spread of 1.03 eV. The first polarisation lies at 28° from b and the last at 34° from a, 71° apart.", "Up to 9 eV, the mean ε₂, smoothed by 0.1 eV, has peaks of 9.7 at 3.0 eV and 4.0 at 7.8 eV.", "Light of 589 nm lies above the direct gap, so the index there is the real part of a complex one, which we haven't tested and which can change fast with the wavelength. The mean index rises by 0.8501 from 656 to 486 nm, for an Abbe number of 2.1, which doesn't count, since the crystal absorbs at or near those wavelengths.", "Sunlight (AM1.5G) offers 14.0 mA/cm² above the band gap of 2.03 eV, of which a film 500 nm thick on a mirror, with no reflection at its front, absorbs 12.1. With only the radiative loss of a perfect absorber with that gap, a film's efficiency would be 19.2%.", "The remaining notes are on the crystal's structure and ground state.", "The crystal's relaxation moved far from the starting structure."]}, "run_times": {"this_property": ["HSE06 single point with band energies (8 atoms, 60 k-points, bands at 9 k-points): 29 s on 16 vCPUs (Intel Xeon).", "r²SCAN+rVV10 single point with independent-particle optics (8 atoms, 80 k-points, 40-point k-mesh for the optics, 82 bands, k·p interpolation between the k-points): 82 s on 4 vCPUs (Intel Xeon).", "r²SCAN+rVV10 single point with independent-particle optics (8 atoms, 80 k-points, 1 k-point for the optics, 14 empty bands): 33 s on 4 vCPUs (Intel Xeon).", "Together these used 15 vCPU-minutes."]}}